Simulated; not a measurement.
{"formula": "Ti6Co16Si7", "space_group": "Fm-3m", "property": "relaxed structure and formation energy", "method": {"name": "r²SCAN", "program": "dft", "known_error": "On magnetic metals in our tests, it missed measured formation enthalpies by 0.08 eV per atom and volumes by 2% on average. Its competing phases and elements may have used one too. Put on one zero, their energies agreed within 0.13 meV per atom in nine of ten, but about one magnetic run in fifty ended in another state."}, "notes": ["A learned potential took the relaxation's first steps, and DFT finished it. No distortion of lower symmetry was looked for, except any that an order of spins or orbitals brings, so the crystal may be unstable against one.", "The hull is built from a list of measured and predicted phases of these elements, in the same method. Most of those were relaxed by a learned potential and then loosely by DFT, which in a few left the potential's cell as it was.", "In our tests the cohesive energies of 22 transition metals missed by 0.4 eV per atom on average, and a compound carries its elements' errors in proportion.", "The states at the Fermi level are averaged over about 0.1 eV.", "A label such as Co1 counts that element's sites, in the structure's order.", "The formation energy is relative to ω-Ti (lower in r²SCAN than its usual form), ferromagnetic fcc Co (lower in r²SCAN than its usual form) and diamond Si.", "Our list of phases has no other structure of this formula, so none was compared.", "r²SCAN puts the magnetic metals Cr, Fe and Co too low in energy beside many of their compounds, so one that has been made can seem unstable, most of all where that element is among its competing phases. In our tests, the formation energies of CoSb, Co₂P, Zr₂Co, HfCo₂, FeGe, FeSi and Cr₃Si lay about 0.1 to 0.2 eV per atom above measured ones, but those of Pt's alloys with Cr or Fe (CrPt₃, FePt, FePt₃ and Fe₃Pt) lay about as far below.", "r²SCAN can give a metal moments that are too large, or that the real one lacks, and can choose the wrong order."], "structure": {"cell": {"a": 11.077}, "sites": [["Ti", "24e", 0.2938, 0, 0], ["Co", "32f", 0.1188, 0.1188, 0.1188], ["Co", "32f", 0.3292, 0.3292, 0.3292], ["Si", "4a", 0, 0, 0], ["Si", "24d", 0, 0.25, 0.25]], "relaxed_in": "r²SCAN", "before_relaxation": {"source": "a calculated one from the Materials Project", "space_group": "Fm-3m", "cell": {"a": 11.008}, "sites": [["Ti", "24e", 0.2996, 0, 0], ["Co", "32f", 0.1192, 0.1192, 0.1192], ["Co", "32f", 0.3326, 0.3326, 0.3326], ["Si", "4a", 0, 0, 0], ["Si", "24d", 0, 0.25, 0.25]]}}, "values": {"formation_energy_eV_per_atom": -0.532, "energy_above_hull_meV_per_atom": 69, "cohesive_energy_eV_per_atom": 5.24, "band_gap_eV": 0.0, "states_at_fermi_level_per_eV_per_atom": 0.51, "unenhanced_sommerfeld_coefficient_mJ_per_K2_per_mol_of_atoms": 1.21, "density_g_per_cm3": 6.97, "volume_Å3_per_atom": 11.72, "magnetic_order": "antiferromagnetic", "kind_of_order_is_decided_in_this_method": true, "net_moment_μB_per_formula_unit": 0.0, "dimensions_of_bonding": 3, "is_polar": false, "nearest_neighbours_Å": {"Co–Si": 2.26, "Ti–Co": 2.69}, "neighbours": {"Ti": "8 Co (4 at 2.69 and 4 at 2.70 Å), 4 Si at 2.81 Å and 4 Ti at 3.23 Å", "Co1": "4 Si (1 at 2.28 and 3 at 2.44 Å), 6 Co (3 at 2.47 and 3 at 2.63 Å) and 3 Ti at 2.69 Å", "Co2": "3 Si at 2.26 Å, 6 Co (3 at 2.47 and 3 at 2.48 Å) and 3 Ti at 2.70 Å [icosahedron]", "Si1": "8 Co at 2.28 Å [cube]", "Si2": "8 Co (4 at 2.26 and 4 at 2.44 Å) and 4 Ti at 2.81 Å [icosahedron]"}, "shortest_distances_of_other_pairs_Å": {"Si–Si": 3.92}, "lowest_mixture_of_other_formulas": [{"formula": "Co2TiSi", "space_group": "Fm-3m", "share_of_atoms": 0.828, "formation_energy_eV_per_atom": -0.685, "structure_is_from": "the Materials Project"}, {"formula": "Co3Si", "space_group": "Fm-3m", "share_of_atoms": 0.138, "formation_energy_eV_per_atom": -0.24, "structure_is_by_analogy": true}, {"formula": "Co", "share_of_atoms": 0.035}], "energy_above_that_mixture_meV_per_atom": 69}, "notes_on_the_results": {"notes": ["The relaxed crystal is itself among the listed phases, one from the Materials Project, and the Materials Project or the COD lists a sample in its space group."]}, "run_times": {"relaxation_and_ground_state": ["The learned potential PET-OMat, first guess at the structure, which DFT may not use (29 atoms): 14 s on 4 vCPUs (Intel Xeon).", "r²SCAN single point, 2 runs (29 atoms): 17 s (5×5×5 k-mesh, light settings) and 24 s (3×3×3 k-mesh, spin-polarised) on 4 vCPUs (AMD EPYC).", "r²SCAN single point, 10 runs (spin-polarised): from 13 s to 86 s (both of those: 29 atoms, 5×5×5 k-mesh, light settings) on 16 vCPUs (AMD EPYC), summing to 6.7 min.", "r²SCAN relaxation, 2 runs (29 atoms, 5×5×5 k-mesh, spin-polarised): 34 s (7 steps) and 38 s (5 steps) on 16 vCPUs (AMD EPYC).", "r²SCAN single point, 45 runs (spin-polarised, light settings): from 36 s to 20 min (both of those: 29 atoms, 5×5×5 k-mesh) on 16 vCPUs (AMD EPYC), summing to 3.0 h.", "r²SCAN single point, 11 runs (spin-polarised, light settings): from 3.6 min (29 atoms, 5×5×5 k-mesh) to 16 min (58 atoms, 64 k-points) on 32 vCPUs, summing to 67 min.", "r²SCAN single point, with its SCF unconverged, 7 runs (29 atoms, 5×5×5 k-mesh, spin-polarised, light settings): 7.3 to 19 min each on 16 vCPUs (AMD EPYC), summing to 80 min.", "r²SCAN single point with band energies (29 atoms, 7×7×7 k-mesh, bands at 47 k-points, spin-polarised): 73 s on 16 vCPUs (AMD EPYC).", "Together these used 108 vCPU-hours."]}}